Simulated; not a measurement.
{"formula": "Sr2MoO4", "space_group": "Immm", "property": "a calculation that gave no result", "of": {"calculation": "a random alloy's supercell", "settings": {"element": "Mo", "by": "Co", "share": 0.25}}, "method": {"name": "a random alloy's supercell, for the crystal as relaxed in r²SCAN+U (U = 2.7 eV on Mo)", "program": "dft"}, "notes": ["The remaining notes are on the crystal's structure and ground state.", "r²SCAN+U can choose the wrong magnetic order, or give one to a crystal that really has none.", "With a U, an order of the d orbitals can distort a crystal far more than it really does."], "caution": "The crystal's structure or ground state is in some doubt; see the notes after the results.", "structure": {"cell": {"a": 3.889, "b": 4.014, "c": 12.822}, "sites": [["Sr", "4i", 0, 0, 0.3517], ["Mo", "2a", 0, 0, 0], ["O", "2b", 0, 0.5, 0.5], ["O", "2d", 0.5, 0, 0.5], ["O", "4i", 0, 0, 0.1632]], "relaxed_in": "r²SCAN+U (U = 2.7 eV on Mo)", "starting_structure": "a calculated one from the Materials Project"}, "ground_state": {"method": "r²SCAN+U", "program": "dft", "energy_above_hull_meV_per_atom": 6, "magnetic_order": "antiferromagnetic", "kind_of_order_is_decided_in_this_method": false}, "notes_on_the_results": {"notes": ["It was stopped before it finished.", "The remaining notes are on the crystal's structure and ground state.", "The crystal's relaxation began in space group I4/mmm with 7 atoms in the primitive cell, and didn't keep that symmetry.", "The magnetic order is undecided, since the states that were compared may fill their orbitals differently.", "Against the structure on which the magnetic orders were first compared, the lowest one's relaxation strains the crystal by up to 1.7%.", "The crystal comes out as a metal with its U, which suits insulators: a U favours moments, and an order of charges or orbitals that would open a gap can be missed."]}, "run_times": {"this_calculation": ["The learned potential PET-OMat, first guess at the structure, which DFT may not use (14 atoms): 8 s on 4 vCPUs (Intel Xeon).", "r²SCAN+U single point, 14 runs (14 atoms): from 11 s (36 k-points, spin-polarised, light settings) to 2.0 min (60 k-points, spin-polarised) on 4 vCPUs (AMD EPYC), summing to 7.7 min.", "r²SCAN+U single point, 16 runs (spin-polarised): from 10 s (14 atoms, 144 k-points, light settings) to 74 s (28 atoms, 320 k-points) on 16 vCPUs (AMD EPYC), summing to 7.4 min.", "r²SCAN+U search for the lowest filling of the orbitals, 2 runs (14 atoms, 16 k-points, spin-polarised, light settings): 9 s to 6.1 min each on 4 vCPUs (AMD EPYC).", "r²SCAN+U relaxation, 4 runs (spin-polarised): from 1.7 min (14 atoms, 225 k-points, 7 steps) to 4.9 min (28 atoms, 320 k-points, 5 steps) on 16 vCPUs (AMD EPYC), summing to 13 min.", "r²SCAN+U single point with band energies, 2 runs (7 atoms, 972 k-points, spin-polarised): 15 s (bands at 56 k-points) and 32 s (bands at 614 k-points) on 16 vCPUs (AMD EPYC).", "The learned potential PET-OMat, relaxations of the shaken end members, with the choice of their supercell (112 atoms): 2.0 min on 4 vCPUs (Intel Xeon).", "icet and the learned potential PET-OMat, search for a special quasirandom structure, and its relaxation to start DFT from (112 atoms): 65 s on 4 vCPUs (Intel Xeon).", "r²SCAN+U relaxation, with its SCF unconverged, 4 runs (112 atoms, 48 k-points, spin-polarised): 85 min to 3.2 h each on 32 vCPUs, summing to 8.4 h.", "r²SCAN+U relaxation, out of memory, 2 runs (112 atoms, 48 k-points, spin-polarised): 17 to 34 s each on 32 vCPUs.", "Together these used 275 vCPU-hours."]}}